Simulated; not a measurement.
{"formula": "Y2NbRu2", "space_group": "Immm", "property": "surface energy and work function", "of": {"face": "(1 0 1)", "termination": "half a plane of Nb, with Y at 0.74 Å beneath it as cut"}, "method": {"name": "r²SCAN on a slab", "program": "dft", "known_error": "In our r²SCAN tests, work functions were 0.2 eV too low on average and up to 0.7 (37 faces of 16 crystals), and five elements' mean surface energies within 21% of measurement; compounds' are untested."}, "notes": ["The surface stress is rough: in our test on one face of a metal, it went from 0.8 to 1.9 N/m with the mesh and the thickness.", "The cut leaves half of one plane on each side, and a face that ends in a whole plane can have very different values.", "The cut breaks 13.7 Y–Nb (3.36 to 3.47 Å), 13.7 Y–Ru (3.03 Å), 6.9 Nb–Ru (2.52 Å) and 6.9 Y–Y (3.60 Å) bonds per nm², for the two new faces together.", "The slab is bare and stoichiometric. A learned potential (PET-OMat) chose its cut and starting positions, from which r²SCAN relaxed it. A reconstruction may have been missed, and no other thickness was tried."], "values": {"surface_energy_J_per_m2": 1.82, "work_function_eV": 3.0, "tensile_surface_stress_averaged_over_directions_N_per_m": 2.0, "outer_atoms_move_out_from_slab_middle_A": {"Nb": -0.19}}, "structure": {"cell": {"a": 3.926, "b": 5.806, "c": 9.243}, "sites": [["Y", "4i", 0, 0, 0.295], ["Nb", "2b", 0, 0.5, 0.5], ["Ru", "4g", 0, 0.2732, 0]], "relaxed_in": "r²SCAN", "starting_structure": "a calculated one from the Alexandria database", "slab": {"atoms": 40, "thickness_A": 14.5, "surface_cell": {"a": 5.81, "b": 10.04, "gamma": 90.0}}}, "ground_state": {"method": "r²SCAN", "program": "dft", "energy_above_hull_meV_per_atom": 11, "magnetic_order": "none"}, "notes_on_the_results": {"notes": ["Another cut of this face gives 1.86 J/m², as the mean of its two sides."]}, "run_times": {"this_property": ["The learned potential PET-OMat, first guess at the structure, which DFT may not use (5 atoms): 9 s on 4 vCPUs (AMD EPYC).", "The learned potential PET-OMat, screening and relaxations of candidate slabs, 3 runs (at most 112 atoms): from 21 s (1 face) to 2.1 min (12 faces) on 16 vCPUs, summing to 3.1 min.", "r²SCAN relaxation in a fixed cell, 4 runs (cell with vacuum): from 31 s (15 atoms, 70 k-points, 6 steps) to 2.7 min (40 atoms, 28 k-points, 6 steps) on 16 vCPUs (Intel Xeon), summing to 5.6 min.", "r²SCAN single point, 6 runs: from 11 s (5 atoms, 14×14×14 k-mesh) to 2.6 min (40 atoms, 60 k-points, cell with vacuum) on 16 vCPUs (Intel Xeon), summing to 4.9 min.", "r²SCAN single point, 2 runs (5 atoms): 93 s (1,800 k-points) and 3.2 min (2,100 k-points) on 4 vCPUs (Intel Xeon).", "Together these used 3.9 vCPU-hours.", "These runs were for 4 cuts of its faces together."]}}